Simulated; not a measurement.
{"formula": "PbI2", "space_group": "R-3m", "property": "Bader charges", "method": {"name": "r²SCAN+rVV10, with Bader's analysis of the density", "program": "our DFT code", "known_error": "In our tests on over 100 crystals, our DFT code's and VASP's mean charges of an element differed by 0.01 e in the median, and by about 0.3 e at most, in perchlorates, where our DFT code's match a calculation with all the electrons."}, "notes": ["A Bader charge is not an oxidation state: in a salt it's usually smaller, and in an alloy it also counts how the atoms share the space.", "Our own script averages the atoms' charges, and gives any maximum of the density on a bond between two like atoms of a non-metal or metalloid to those atoms.", "The values leave out spin–orbit coupling.", "The remaining notes are on the crystal's structure and ground state.", "Without spin–orbit coupling, the gap in r²SCAN+rVV10 of a halide of Tl or Pb is typically about 10% too narrow.", "With spin–orbit coupling a gap in r²SCAN+rVV10 is usually too narrow, so it needn't be nearer the real one than the gap without."], "values": {"mean_charges_e": {"Pb": 1.0, "I": -0.5}, "mean_basin_volumes_Å3": {"Pb": 26.8, "I": 49.8}}, "structure": {"cell": {"a": 4.561, "c": 42.442}, "sites": [["Pb", "6c", 0, 0, 0.0831], ["I", "6c", 0, 0, 0.2059], ["I", "6c", 0, 0, 0.3721]], "relaxed_in": "r²SCAN+rVV10", "starting_structure": "a calculated one from the Materials Project"}, "ground_state": {"method": "r²SCAN+rVV10", "program": "our DFT code", "energy_above_hull_meV_per_atom": 0, "magnetic_order": "none"}, "run_times": {"this_property": ["Our DFT code, r²SCAN+rVV10 single point with Bader charges (6 atoms, 169 k-points): 23 s on 4 vCPUs (Intel Xeon)."]}}